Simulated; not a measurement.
{"formula": "Rb2NiPt2O6", "space_group": "C2/m", "property": "effective masses", "method": {"name": "r²SCAN+U without spin–orbit coupling or phonons, as the bare bands' conductivity masses, averaged over each edge's carriers at 300 K", "program": "The DFT code and BoltzTraP2 26.3.1"}, "notes": ["A carrier's mass is the harmonic mean over directions.", "The distance to the next band is the least at one k-point, among the states within 0.1 eV of the edge.", "A density-of-states mass is that of one band with both spins which would hold as many carriers.", "The moments are held in their order, which a real crystal may have lost at 300 K. Another order, even of nearly the same energy, can halve or double a heavy mass.", "These masses can depend strongly on the U, and with the same U two codes differed by a quarter in one of our tests. Real carriers in such a crystal may hop as small polarons, which are left out.", "Coordinates of k are in the reciprocal axes of the conventional cell.", "The remaining notes are on the crystal's structure and ground state.", "In our tests on oxides of divalent Mn or Ni, the gap in r²SCAN with a U was mostly too narrow, by up to 1.8 eV.", "r²SCAN+U can choose the wrong magnetic order, or give one to a crystal that really has none."], "caution": "Some of these results are doubtful; see the notes after them.", "structure": {"cell": {"a": 5.425, "b": 9.421, "c": 6.506, "beta": 105.4}, "sites": [["Rb", "4g", 0, 0.1652, 0], ["Ni", "2c", 0, 0, 0.5], ["Pt", "4h", 0, 0.3338, 0.5], ["O", "4i", 0.2915, 0, 0.3421], ["O", "8j", 0.2198, 0.17, 0.6563]], "relaxed_in": "r²SCAN+U (U = 2.4 eV on Ni)", "starting_structure": "a guess, made by putting other elements into another crystal's structure, and relaxing or resizing it with learned potentials"}, "values": {"electron_mass_mₑ": 1.7, "electron_masses_by_direction_mₑ": {"at 16° from [10−1]": 1.1, "along b": 1.5, "at 6° from [101]": 6.5}, "electron_density_of_states_mass_mₑ": 2.5, "effective_density_of_conduction_states_at_300_K_per_cm3": 9.9e+19, "conduction_bottom_at": "near k = (0.65, 0.01, −0.38)", "distance_to_the_next_conduction_band_of_its_spin_eV": 0.44, "distance_to_the_conduction_bottom_of_the_other_spin_eV": 0.04, "hole_mass_mₑ": 5.6, "hole_masses_by_direction_mₑ": {"at 4° from a": 3.8, "along b": 4.7, "at 4° from the normal to the ab plane": 16}, "hole_density_of_states_mass_mₑ": 10, "effective_density_of_valence_states_at_300_K_per_cm3": 8.5e+20, "valence_top_at": "near k = (0.11, 1, 0.46)", "distance_to_the_next_valence_band_of_its_spin_eV": 0.0, "distance_to_the_valence_top_of_the_other_spin_eV": 0.04}, "ground_state": {"method": "r²SCAN+U", "program": "dft", "energy_above_hull_meV_per_atom": 0, "magnetic_order": "ferromagnetic", "kind_of_order_is_decided_in_this_method": false}, "notes_on_the_results": {"notes": ["The valence band comes within 0.02 eV of its top at a point near k = (0.42, 0.75, −0.1) too.", "HSE06 puts the valence top at zone-boundary point k = (0, 1, 0.5), so the holes' masses may differ from these.", "The remaining notes are on the crystal's structure and ground state.", "The magnetic order is undecided, since the lowest states are too close to rank with confidence.", "The gap depends on the order: in r²SCAN+U and on the same k-points, another state, with opposed spins and no net moment, has a gap that is 0.05 eV wider."], "on_the_method": {"known_error": "We have no test on magnets or on bands as narrow as its holes', whose masses depend strongly on the functional and the U, and whose real carriers often hop as small polarons."}}, "run_times": {"this_property": ["r²SCAN+U single point with band energies, 6 runs (11 atoms, 240 k-points, spin-polarised): from 11 s (bands at 2 k-points) to 42 s (bands at 260 k-points) on 16 vCPUs, summing to 2.7 min.", "BoltzTraP2, band interpolation and Boltzmann transport (11 atoms, 12 bands, 625 irreducible k-points): 10 s on 4 vCPUs (AMD EPYC).", "Together these used 44 vCPU-minutes."]}}